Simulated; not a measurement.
{"material": "Pm-3m AuZn(100) on Pm-3n W(100)", "family": "joints between two conductors", "design": {"substrate": "W Pm-3n", "film": "AuZn", "fit": 1}, "method": "One abrupt interface between two stoichiometric slabs in vacuum, at 0 K, with the film strained to the substrate. Indices are on the axes of each space group's standard setting. Each crystal was relaxed beforehand in r²SCAN+rVV10 in VASP. The learned potential PET-MAD ranked its faces and endings, and with D3 chose the arrangement, and but for magnetic metals and some other magnets set the film's thinning and inner displacements and each slab's far face, which DFT holds as they are. r²SCAN+rVV10 in our DFT code (PAW, 480 eV, dipole correction) relaxed up to 6 Å on each side of the interface, and the same atoms of each slab alone, for up to three pairs of endings. The values are those of the pair with the highest work of separation less the cost of its two cuts, which is the potential's less what the bare slabs gain in DFT.", "check_against_measurements": {"summary": "The works were compared with published values for 30 pairs. The 6 pairs of solid elements, whose values rest on estimated surface energies, were 0.27 J/m² off (root mean square), but the 24 of a metal on a carbide, nitride or boride, mostly measured as liquid drops and then raised by 28% (the median by which the solid metals' calculated surface energies exceed their liquids' measured surface tensions), were 1.3 J/m² too high on average, and their differences hardly beat predicting none (1.15 against 1.26 J/m²). The work functions of 41 faces, nearly all of elements, were 0.31 eV off, and 0.11 eV too low on average. Works between other compounds, and the distance, are unchecked. About a fifth of the library was added after this comparison: most of its magnets, ordered alloys and semimetals, every crystal of over 24 atoms, and those with Pr, Nd or a noble gas.", "properties": {"work of separation": {"bar": "missed, with an error in a change of 1.18 J/m², against a bar of 0.45 and 1.44 for predicting no change", "least_change_taken_as_resolved": "1.45 J/m²"}, "contact potential": {"bar": "missed, with an error in a change of 0.41 eV, against a bar of 0.30 and 0.82 for predicting no change", "least_change_taken_as_resolved": "0.45 eV"}}}, "warnings": ["Nothing tests how far the two crystals would react in time, or whether this interface could be grown. Other faces, endings or oxygen contents can give very different values."], "caution": "Some of these results are doubtful; see the notes after them.", "substrate": {"formula": "W", "space_group": "Pm-3n", "lattice_lengths_A": [5.037, 5.037, 5.037], "face": "(100)", "cells_in_the_ending": 1, "outer_planes_before_relaxing": "W, W₃ at 1.3 Å, W at 2.5 Å", "bare_work_function_eV": 4.38}, "film": {"formula": "AuZn", "space_group": "Pm-3m", "lattice_lengths_A": [3.14, 3.14, 3.14], "face": "(100)", "cells_in_the_ending": 1, "outer_planes_before_relaxing": "Zn, Au at 1.6 Å", "on_the_relaxed_bare_face": "each element's outermost atom lies at a depth of 0.0 Å for Zn and 0.6 Å for Au", "note": "The lattice lengths are the unstrained crystal's, and the bare levels the strained film's.", "bare_work_function_eV": 4.34}, "fit": "5 cells of AuZn(100) on 2 of W(100), with [02-1] along [011], in 50.7 Å² and 80 atoms; the film is strained by +1.5% and +1.5% in the plane and −2.5% along its normal", "values": {"work_of_separation_J_per_m2": 4.1, "shortest_distance_across_A": 2.62, "contact_potential_eV": -0.05}, "standard_errors": {}, "definitions": {"work_of_separation_J_per_m2": "The energy to part the interface into two relaxed slabs, with the film still strained.", "shortest_distance_across_A": "The shortest distance between an atom of the substrate and one of the film.", "contact_potential_eV": "The film's work function less the substrate's, on the bare faces that join."}, "search": ["the learned potential PET-MAD, with D3's dispersion, relaxed 32 placings of 4 pairs of endings, and has a work of separation of 4.24 J/m² for this one", "W ends, before relaxing and in one cell of its face, in W, W₃ at 1.3 Å, W at 2.5 Å", "AuZn ends, before relaxing and in one cell of its face, in Zn, Au at 1.6 Å"], "other_endings": ["in the same DFT with W ending in W₃, W at 1.3 Å, W₃ at 2.5 Å, which ranks 0.22 J/m² behind: contact potential −0.79 eV and work of separation 3.91 J/m², with a bare work function of 5.13 eV for W and Zn–W nearest across (its joined cell's furthest atom, of Zn, moved 1.35 Å; less sure, for a rearranged joined cell, a rearranged bare slab and a slab that may have changed form)", "in the same DFT with W ending in W₃, W at 1.3 Å, W₃ at 2.5 Å and AuZn ending in Au, Zn at 1.6 Å, which ranks 0.27 J/m² behind: contact potential −0.16 eV and work of separation 3.93 J/m², with a bare work function of 5.13 eV for W, a bare work function of 4.97 eV for AuZn and Au–W nearest across (its joined cell's furthest atom, of Zn, moved 1.01 Å)"], "bonding": "shortest distance across 2.62 Å (Zn–W, the film's atom first); contacts within 1.17 times their covalent radii and 0.7 Å of both atoms' shortest: Zn–W 45.3 per nm² at 2.62–3.14 Å, Au–W 13.8 per nm² at 2.73–3.19 Å", "structure": {"cell_A": [[5.037, 5.037, 0.0], [-5.037, 5.037, 0.0], [0.0, 0.0, 38.4]], "symbols": "W W W W W W W W W W W W W W W W W W W W W W W W W W W W W W W W W W W W W W W W Au Zn Au Zn Au Zn Au Zn Au Zn Au Zn Au Zn Au Zn Au Zn Au Zn Au Zn Au Zn Au Zn Au Zn Au Zn Au Zn Au Zn Au Zn Au Zn Au Zn", "substrate_atoms": 40, "positions_from_the_learned_potential_A": [[-2.52, 7.56, 7.63], [-3.77, 5.03, 7.76], [-1.25, 5.04, 7.75], [-0.0, 2.52, 8.62], [-5.03, 5.04, 10.09], [-2.52, 6.3, 10.08], [2.52, 3.77, 10.08], [0.0, 2.52, 11.26], [2.52, 2.52, 12.56], [-3.78, 5.04, 12.56], [-1.26, 5.04, 12.56], [-0.0, 2.52, 13.81], [-0.0, 0.0, 15.07], [-2.52, 6.3, 15.06], [2.52, 3.78, 15.05], [-0.01, 2.52, 16.36], [2.52, 2.52, 17.57], [-3.78, 5.03, 17.56], [-1.27, 5.03, 17.55], [0.02, 2.49, 18.87], [-2.52, 2.52, 7.63], [1.27, 5.03, 7.76], [3.79, 5.04, 7.75], [-0.0, 7.55, 8.62], [0.0, 5.04, 10.09], [2.52, 6.3, 10.08], [-2.52, 3.77, 10.08], [0.0, 7.56, 11.26], [2.52, 7.56, 12.56], [1.26, 5.04, 12.56], [3.78, 5.04, 12.56], [0.0, 7.56, 13.81], [0.0, 5.04, 15.08], [2.52, 6.3, 15.07], [-2.52, 3.78, 15.07], [0.01, 7.56, 16.35], [-2.52, 2.52, 17.64], [1.26, 5.04, 17.54], [3.77, 5.03, 17.53], [-0.03, 7.59, 18.85], [-1.67, 5.48, 30.77], [-0.66, 3.47, 29.41], [-1.66, 5.49, 27.77], [-0.66, 3.48, 26.27], [-1.75, 5.49, 24.82], [-0.64, 3.47, 23.43], [-1.68, 5.32, 21.99], [-2.51, 3.82, 19.95], [1.35, 4.48, 30.77], [2.36, 2.47, 29.41], [1.36, 4.49, 27.77], [2.36, 2.47, 26.27], [1.46, 4.46, 24.84], [2.42, 2.45, 23.28], [1.41, 4.53, 22.04], [-2.58, 6.3, 19.82], [2.36, 7.5, 30.77], [3.37, 5.49, 29.41], [2.36, 7.51, 27.77], [3.37, 5.49, 26.27], [2.35, 7.54, 24.76], [3.22, 6.2, 22.67], [2.55, 6.3, 20.08], [2.53, 3.77, 19.83], [0.34, 1.46, 30.77], [-3.68, 4.48, 29.41], [0.35, 1.46, 27.77], [-3.68, 4.49, 26.27], [0.28, 1.26, 24.56], [-3.85, 4.37, 22.93], [0.42, 1.9, 21.6], [-0.02, 10.02, 20.02], [-0.66, 8.51, 30.77], [0.35, 6.5, 29.41], [-0.66, 8.52, 27.77], [0.35, 6.5, 26.27], [-0.67, 8.6, 24.64], [0.37, 6.46, 23.43], [-0.52, 7.99, 21.57], [-0.02, 5.07, 19.96]], "relaxed_positions_A": [[-2.52, 7.56, 7.63], [-3.77, 5.03, 7.76], [-1.25, 5.04, 7.75], [-0.0, 2.52, 8.62], [-5.03, 5.04, 10.09], [-2.52, 6.3, 10.08], [2.52, 3.77, 10.08], [0.0, 2.52, 11.26], [2.52, 2.52, 12.56], [-3.78, 5.04, 12.56], [-1.26, 5.04, 12.56], [-0.0, 2.53, 13.8], [-0.0, 0.0, 15.05], [-2.52, 6.3, 15.07], [2.52, 3.78, 15.06], [-0.01, 2.52, 16.34], [2.52, 2.52, 17.53], [-3.79, 5.02, 17.56], [-1.27, 5.03, 17.58], [0.02, 2.49, 18.82], [-2.52, 2.52, 7.63], [1.27, 5.03, 7.76], [3.79, 5.04, 7.75], [-0.0, 7.55, 8.62], [0.0, 5.04, 10.09], [2.52, 6.3, 10.08], [-2.52, 3.77, 10.08], [0.0, 7.56, 11.26], [2.52, 7.56, 12.56], [1.26, 5.04, 12.56], [3.78, 5.04, 12.56], [0.0, 7.55, 13.79], [-0.0, 5.04, 15.07], [2.52, 6.31, 15.09], [-2.52, 3.78, 15.08], [0.01, 7.55, 16.32], [-2.52, 2.52, 17.63], [1.25, 5.03, 17.58], [3.76, 5.03, 17.52], [-0.04, 7.57, 18.8], [-1.64, 5.46, 30.72], [-0.63, 3.45, 29.37], [-1.63, 5.47, 27.73], [-0.63, 3.46, 26.23], [-1.72, 5.47, 24.8], [-0.61, 3.45, 23.41], [-1.67, 5.3, 21.99], [-2.58, 3.8, 20.01], [1.38, 4.46, 30.72], [2.39, 2.44, 29.37], [1.39, 4.46, 27.73], [2.39, 2.45, 26.23], [1.47, 4.44, 24.83], [2.45, 2.44, 23.22], [1.44, 4.55, 22.04], [-2.57, 6.3, 19.83], [2.39, 7.48, 30.72], [3.4, 5.47, 29.37], [2.39, 7.49, 27.73], [3.4, 5.47, 26.23], [2.38, 7.52, 24.73], [3.37, 6.05, 22.71], [2.58, 6.3, 20.12], [2.52, 3.75, 19.84], [0.37, 1.43, 30.72], [-3.65, 4.46, 29.37], [0.38, 1.44, 27.73], [-3.65, 4.46, 26.23], [0.35, 1.3, 24.6], [-3.9, 4.39, 22.8], [0.41, 1.99, 21.52], [-0.03, 10.02, 20.03], [-0.63, 8.49, 30.72], [0.38, 6.47, 29.37], [-0.63, 8.49, 27.73], [0.38, 6.48, 26.23], [-0.62, 8.59, 24.65], [0.39, 6.48, 23.41], [-0.48, 7.9, 21.47], [-0.02, 5.06, 19.99]], "largest_force_eV_per_A": 0.039}, "notes_on_the_results": {"warnings": ["The joined cell has rearranged, moving an atom of Zn in AuZn by 2.0 Å, and another search could end elsewhere.", "Alone, the slab of AuZn has rearranged, moving an atom of Au by 1.4 Å. Its bare levels are that slab's, and the work is measured against it."]}, "run_times": ["structure search with the learned potential PET-MAD and D3 (80 atoms): 146 s on 16 vCPUs (AMD EPYC).", "r²SCAN+rVV10 relaxation of a slab in our DFT code, 7 runs (40 to 80 atoms): 43 to 217 s each on 16 vCPUs (AMD EPYC, Intel Xeon).", "r²SCAN+rVV10 single point of a slab in our DFT code, 7 runs (40 to 80 atoms): 44 to 369 s each on 16 vCPUs (AMD EPYC, Intel Xeon)."]}